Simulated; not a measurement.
{"formula": "Ti9O17", "space_group": "P-1", "property": "vacancy", "of": {"defect": "Ti vacancy", "charge": 0}, "method": {"name": "r²SCAN+U (U = 1.4 eV on Ti) supercell, relaxed in a fixed cell", "program": "dft", "known_error": ""}, "notes": ["Those differ slightly, which adds to the error of any difference between the runs, and can by itself fail a check.", "Only the neutral defect was calculated, though in a crystal with a gap a charged one may cost less.", "An element's sites are numbered in the order in which the structure lists them.", "The remaining notes are on the crystal's structure and ground state.", "r²SCAN+U can choose the wrong magnetic order, or give one to a crystal that really has none.", "A U can give moments to a compound with one d electron that really has none, as it does the metal SrVO₃, and VO₂, whose ions really pair."], "structure": {"cell": {"a": 5.552, "b": 7.138, "c": 14.78, "alpha": 96.51, "beta": 90.69, "gamma": 108.36}, "sites": [["Ti", "1a", 0, 0, 0], ["Ti", "1c", 0, 0.5, 0], ["Ti", "2i", 0.1576, 0.399, 0.7749], ["Ti", "2i", 0.1652, 0.9017, 0.7738], ["Ti", "2i", 0.252, 0.4093, 0.3385], ["Ti", "2i", 0.2609, 0.9103, 0.3436], ["Ti", "2i", 0.2964, 0.3107, 0.5418], ["Ti", "2i", 0.3032, 0.8104, 0.5451], ["Ti", "2i", 0.4192, 0.8027, 0.1174], ["Ti", "2i", 0.4274, 0.3, 0.1101], ["O", "2i", 0.0384, 0.8224, 0.4543], ["O", "2i", 0.0416, 0.1144, 0.7281], ["O", "2i", 0.0503, 0.6304, 0.1252], ["O", "2i", 0.0944, 0.7578, 0.6432], ["O", "2i", 0.1294, 0.2881, 0.0368], ["O", "2i", 0.1412, 0.6156, 0.3065], ["O", "2i", 0.1985, 0.2629, 0.2241], ["O", "2i", 0.2111, 0.0278, 0.8933], ["O", "2i", 0.2851, 0.686, 0.8049], ["O", "2i", 0.2948, 0.0157, 0.0788], ["O", "2i", 0.2924, 0.5317, 0.4772], ["O", "2i", 0.3481, 0.1882, 0.4051], ["O", "2i", 0.351, 0.6625, 0.987], ["O", "2i", 0.384, 0.449, 0.658], ["O", "2i", 0.4663, 0.1131, 0.5694], ["O", "2i", 0.4576, 0.413, 0.8439], ["O", "2i", 0.4885, 0.9487, 0.2495]], "relaxed_in": "r²SCAN+U (U = 1.4 eV on Ti)", "starting_structure": "a measured one from the Crystallography Open Database"}, "values": {"formation_energy_with_its_atom_put_in_its_element_eV": null, "element_as": null, "change_of_net_moment_muB": null}, "ground_state": {"method": "r²SCAN+U", "program": "dft", "energy_above_hull_meV_per_atom": 5, "magnetic_order": "antiferromagnetic"}, "notes_on_the_results": {"notes": ["Its energy isn't settled. With the atom put back, the supercell doesn't return to the crystal's state, but stays 0.22 eV above it. In a supercell of 156 atoms that repeats every 10.3 Å, the calculation gave 3.49 eV for the vacancy on Ti8, against Ti's fitted energy. Relaxed again without the vacancy, the supercell stays 0.22 eV above the undistorted crystal, so the vacancy is set against the undistorted one, with only 0.05 eV taken off for that. The cell's net moment changed by 2.00 μB. A lone vacancy's energy in this crystal may be very different, so nothing here counts as a value. A learned potential (PET-OMat) gave DFT its first guess. Five further starting structures for DFT, on one of the sites, had a new bond or two between the vacancy's anions, or one anion moved into the empty site. Those gave no clearly lower form."]}, "run_times": {"this_property": ["Choice of a supercell: 1 s on 16 vCPUs (Intel Xeon).", "The learned potential PET-OMat, relaxations of a supercell with a vacancy (155 atoms, 10 defect positions): 3.0 min on 16 vCPUs (Intel Xeon).", "r²SCAN+U relaxation in a fixed cell, 21 runs (8 k-points, spin-polarised): from 13 min (155 atoms, 9 steps) to 54 min (155 atoms, 28 steps) on 16 vCPUs (AMD EPYC), summing to 10 h.", "r²SCAN+U relaxation in a fixed cell (155 atoms, 8 k-points, spin-polarised, 29 steps): 29 min on 32 vCPUs (AMD EPYC).", "r²SCAN+U single point, 7 runs (spin-polarised): from 53 s (52 atoms, 24 k-points) to 16 min (155 atoms, 30 k-points) on 16 vCPUs (AMD EPYC), summing to 73 min.", "r²SCAN+U single point (155 atoms, 30 k-points, spin-polarised): 8.6 min on 32 vCPUs (AMD EPYC).", "r²SCAN+U relaxation in a fixed cell, 6 runs (155 atoms, 8 k-points, spin-polarised): from 25 min (15 steps) to 38 min (33 steps) on 16 vCPUs (AMD EPYC), summing to 3.4 h.", "r²SCAN+U single point (156 atoms, 30 k-points, spin-polarised): 39 min on 32 vCPUs (Intel Xeon).", "Together these used 278 vCPU-hours.", "Its runs, timed or not, include those on the perfect crystal, but not any shared ones behind its element's energy."]}}